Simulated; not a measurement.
{"formula": "K2MnHf2Se6", "space_group": "C2/m", "property": "band gap", "method": {"name": "HSE06, without phonons or spin–orbit coupling, but for the values that name the coupling", "program": "dft", "known_error": "In our tests on eight chalcogenides of divalent manganese, HSE06 missed the measured gap by 0.3 eV on average, and was about 1 eV too narrow in the one oxide."}, "notes": ["Whether the gap is direct is judged in the zone of the magnetic cell, which is twice as large as the crystal's primitive cell and folds its bands.", "That is with the moments along c, and is only an estimate, since a magnet's band edges may be other states in the two methods.", "The remaining notes are on the crystal's structure and ground state.", "r²SCAN+rVV10 can choose the wrong magnetic order, or give one to a crystal that really has none."], "structure": {"cell": {"a": 6.69, "b": 11.592, "c": 8.006, "beta": 105.79}, "sites": [["K", "4g", 0, 0.1639, 0], ["Mn", "2c", 0, 0, 0.5], ["Hf", "4h", 0, 0.3329, 0.5], ["Se", "4i", 0.2785, 0, 0.3037], ["Se", "8j", 0.2342, 0.1689, 0.6958]], "relaxed_in": "r²SCAN+rVV10", "starting_structure": "a calculated one from the Alexandria database"}, "values": {"band_gap_eV": 2.04, "gap_type": "indirect, but nearly direct", "least_direct_gap_eV": 2.07, "band_gap_with_spin_orbit_eV": 2.03}, "ground_state": {"method": "r²SCAN+rVV10", "program": "dft", "energy_above_hull_meV_per_atom": 0, "band_gap_eV": 1.37, "band_gap_with_spin_orbit_eV": 1.37, "magnetic_order": "antiferromagnetic"}, "notes_on_the_results": {"notes": ["The gap with spin–orbit coupling is HSE06's, less the 0.01 eV that the coupling takes from the gap in r²SCAN+rVV10 on this structure."]}, "run_times": {"this_property": ["HSE06 single point with band energies (22 atoms, 18 k-points, bands at 6 k-points, spin-polarised): 1.8 min on 32 vCPUs (Intel Xeon)."]}}